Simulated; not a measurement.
{"formula": "C5H2AgN5", "space_group": "Pna2_1", "property": "electric field gradients and quadrupole couplings", "method": {"name": "r²SCAN+rVV10", "program": "dft", "known_error": "In our tests on 74 crystals, 83 quadrupole couplings of various elements lay typically 10% from the measured ones, and within 25% four times in five, though small ones can be far off."}, "notes": ["The gradients are for atoms at rest. Vzz is the tensor's principal value of largest size. A coupling is the size of eQVzz/h, for the isotope's tabulated quadrupole moment Q (Stone, IAEA, INDC(NDS)-0833, 2021). A site's number counts its element's sites in the structure's order.", "Our tests had no ²H, and no ¹⁴N in a molecule. Where water or a CH₃, NH₃ or NH₄ group turns, a measured coupling is an average, and can be far smaller.", "The remaining notes are on the crystal's structure and ground state.", "The gap in r²SCAN+rVV10 is typically 20 to 30% too narrow, by our tests."], "structure": {"cell": {"a": 7.318, "b": 14.762, "c": 5.26}, "sites": [["Ag", "4a", 0.0394, 0.1926, 0], ["C", "4a", 0.1215, 0.4043, 0.1361], ["C", "4a", 0.1453, 0.966, 0.097], ["C", "4a", 0.1934, 0.8772, 0.0333], ["C", "4a", 0.2049, 0.351, 0.3228], ["C", "4a", 0.2171, 0.7319, 0.0305], ["N", "4a", 0.0502, 0.4462, 0.9784], ["N", "4a", 0.109, 0.041, 0.1383], ["N", "4a", 0.1446, 0.801, 0.1664], ["N", "4a", 0.1906, 0.2584, 0.3209], ["N", "4a", 0.21, 0.644, 0.1045], ["H", "4a", 0.1061, 0.624, 0.2192], ["H", "4a", 0.2555, 0.0982, 0.4691]], "relaxed_in": "r²SCAN+rVV10", "starting_structure": "a measured one from the Crystallography Open Database"}, "values": {"sites": {"Ag": {"Vzz_1e21_V_per_m2": -15.9, "asymmetry": 0.6}, "C1": {"Vzz_1e21_V_per_m2": -3.52, "asymmetry": 0.17}, "C2": {"Vzz_1e21_V_per_m2": -3.55, "asymmetry": 0.04}, "C3": {"Vzz_1e21_V_per_m2": 1.1, "asymmetry": 0.04}, "C4": {"Vzz_1e21_V_per_m2": 1.0, "asymmetry": 0.41}, "C5": {"Vzz_1e21_V_per_m2": 1.21, "asymmetry": 0.41}, "N1": {"Vzz_1e21_V_per_m2": -7.78, "asymmetry": 0.35, "Vzz_axis": "towards a neighbouring C", "isotope": "14N", "quadrupole_coupling_size_MHz": 3.84, "highest_NQR_line_MHz": 3.22}, "N2": {"Vzz_1e21_V_per_m2": -6.34, "asymmetry": 0.52, "Vzz_axis": "towards a neighbouring C", "isotope": "14N", "quadrupole_coupling_size_MHz": 3.13, "highest_NQR_line_MHz": 2.76}, "N3": {"Vzz_1e21_V_per_m2": 5.06, "asymmetry": 0.37, "Vzz_axis": "along b", "isotope": "14N", "quadrupole_coupling_size_MHz": 2.5, "highest_NQR_line_MHz": 2.11}, "N4": {"Vzz_1e21_V_per_m2": 4.87, "asymmetry": 0.54, "Vzz_axis": "at 39° to its shortest bond (to C)", "isotope": "14N", "quadrupole_coupling_size_MHz": 2.41, "highest_NQR_line_MHz": 2.13}, "N5": {"Vzz_1e21_V_per_m2": -8.24, "asymmetry": 0.33, "Vzz_axis": "at 77° to the line to its nearest atom, an H", "isotope": "14N", "quadrupole_coupling_size_MHz": 4.07, "highest_NQR_line_MHz": 3.39}, "H1": {"Vzz_1e21_V_per_m2": 3.45, "asymmetry": 0.16, "isotope": "2H", "quadrupole_coupling_size_MHz": 0.239, "highest_NQR_line_MHz": 0.189}, "H2": {"Vzz_1e21_V_per_m2": 3.51, "asymmetry": 0.16, "isotope": "2H", "quadrupole_coupling_size_MHz": 0.242, "highest_NQR_line_MHz": 0.192}}}, "ground_state": {"method": "r²SCAN+rVV10", "program": "dft", "energy_above_hull_meV_per_atom": 279, "magnetic_order": "none"}, "notes_on_the_results": {"notes": ["By Löwdin's projections, N1's p orbital along the axis of Vzz holds 1.48 electrons, and the two across it 1.12 each on average; N2's p orbital along the axis of Vzz holds 1.48 electrons, and the two across it 1.16 each on average; N5's p orbital along the axis of Vzz holds 1.71 electrons, and the two across it 1.27 each on average. These counts move charge from anions to cations, so they compare only between sites with like neighbours, and to about 0.03 electron. In our tests such counts followed large changes of a gradient, but not always those of about 10%."]}, "run_times": {"this_property": ["r²SCAN+rVV10 single point with electric field gradients (52 atoms, 64 k-points): 28 s on 16 vCPUs (AMD EPYC).", "r²SCAN+rVV10 single point (52 atoms, 64 k-points): 41 s on 16 vCPUs (AMD EPYC).", "Together these used 18 vCPU-minutes."]}}